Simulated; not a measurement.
{"formula": "C13H14Cl2CoN2", "space_group": "Imm2", "property": "band gap", "method": {"name": "HSE06, without phonons or spin–orbit coupling", "program": "dft", "known_error": "In our tests on 44 magnetic insulators of 3d metals, HSE06 missed the measured gap, mostly an edge of absorption, by 0.7 eV on average, and was usually too wide."}, "notes": ["Whether the gap is direct is judged in the zone of the magnetic cell, which is twice as large as the crystal's primitive cell and folds its bands.", "Excitations within a partly filled d shell can absorb light far below this gap.", "The remaining notes are on the crystal's structure and ground state.", "r²SCAN+rVV10 can choose the wrong magnetic order, or give one to a crystal that really has none."], "structure": {"cell": {"a": 11.464, "b": 12.582, "c": 4.319}, "sites": [["N", "4d", 0, 0.1389, 0], ["H", "4c", 0.4228, 0, 0.4584], ["H", "8e", 0.0713, 0.1376, 0.8584], ["H", "8e", 0.1869, 0.2387, 0.2233], ["H", "8e", 0.1863, 0.3932, 0.5804], ["Co", "2a", 0, 0, 0.244], ["C", "2b", 0, 0.5, 0.8103], ["C", "4d", 0, 0.2292, 0.2018], ["C", "4d", 0, 0.4022, 0.6086], ["C", "8e", 0.1051, 0.2721, 0.3036], ["C", "8e", 0.1045, 0.3582, 0.5048], ["Cl", "4c", 0.1657, 0, 0.5235]], "relaxed_in": "r²SCAN+rVV10", "starting_structure": "a measured one from the Crystallography Open Database"}, "values": {"band_gap_eV": 3.57, "gap_type": "indirect", "least_direct_gap_eV": 3.69}, "ground_state": {"method": "r²SCAN+rVV10", "program": "dft", "energy_above_hull_meV_per_atom": 147, "band_gap_eV": 2.18, "magnetic_order": "antiferromagnetic"}, "notes_on_the_results": {"notes": ["The remaining notes are on the crystal's structure and ground state.", "Its volume ends 5% smaller than in the measured structure from which it began. The calculation leaves out thermal and zero-point expansion."]}, "run_times": {"this_property": ["HSE06 single point with band energies (64 atoms, 12 k-points, bands at 4 k-points, spin-polarised): 3.1 min on 16 vCPUs (AMD EPYC)."]}}